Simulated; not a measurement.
{"material": "amorphous SiO₂/largely crystalline HfO₂ with an oxide layer of 50% C and 50% Y", "family": "dipole layers between amorphous silica and largely crystalline hafnia", "design": {"dopant": "Y", "codopant": "C", "share": 50}, "added_cations_1e14_per_cm2": {"C": 3.63, "Y": 3.63}, "method": "Learned potentials made this structure. NEP89 quenched the two films, and PET-MAD relaxed them, and then, with every mass set to 25 u, melted the middle of the stack at 5000 K, held it at 3200 K for 4.5 ps, cooled it to 1400 K in 9 ps and then to 100 K, and relaxed it. r²SCAN at 500 eV (PAW, Γ point, dipole correction) then relaxed it for up to 12 steps, towards 0.12 eV/Å. Atoms tagged 0 stayed where the potentials put them, and those tagged 2 moved as one body. The undoped stacks' and crystalline oxides' values were calculated beforehand in the DFT code, with the same PAW files. A threshold shift is the vacuum step of a blank, which is the same stack with a layer of HfO₂, less this stack's. In trials with C alone, no chain of bonds joined the silica to the hafnia in 12 of 16 cells. The shift of such a cell is that of two separate faces with the oxide between them, and not of a bonded gate stack. About half of the carbon was free CO₂.", "check_against_measurements": "This method missed its check: for six elements, differences between mean shifts were 0.32 V off, where 0.25 was allowed and predicting no change gives 0.44. That supports a large change's direction, and not its size. The other quantities are unchecked. No measured shift was compared for C. Measured with Y alone, in other stacks: −0.14 V for 0.1 nm of its oxide, and −0.22 V for 0.7 nm (Zheng et al., IEEE Transactions on Electron Devices, 2022).", "limits": "There is no silicon channel, gate metal or fixed charge, and the layer was put at the interface by hand. The potentials have no explicit long-range electrostatics. PET-MAD's energies favour large dipoles more than r²SCAN's do, so it probably exaggerates differences between layers. The slab's free faces can set its gap. The melt's height is fixed by an assumed volume for each oxide, which the added thickness mostly repeats.", "note": "This is one small glass. Its step scatters from glass to glass by 0.6 to 1.2 V, depending on the layer, so only the mean of many is a prediction. A state's shares are as the DFT code divides it among the atoms, and another division would give other shares.", "zero_of_the_shifts": "The blank only adds HfO₂ to HfO₂, which should shift nothing, yet its vacuum step lies 0.26 ± 0.05 V from that of the stack with no layer, for an unknown cause. So the zero of these shifts is unsure by about that much, and those from the blank were mostly more negative than the measured ones.", "threshold_shift_of_all_cells_V": {"mean": -0.481, "standard_error": 0.088, "cells": 124, "mean_from_the_stack_with_no_layer": -0.215}, "r2SCAN": {"vacuum_step_hafnia_less_silica_eV": -1.453, "slab_gap_eV": 4.16, "highest_filled_state_shares": {"Si": 0.04, "O": 0.93, "Hf": 0.01, "C": 0.0, "Y": 0.02}, "lowest_empty_state_shares": {"Si": 0.0, "O": 0.4, "Hf": 0.6, "C": 0.0, "Y": 0.0}, "threshold_shift_V": -0.464, "largest_force_left_eV_per_angstrom": 0.104, "dopants": {"C": {"effective_coordination_number": 2.67, "oxygen_bond_angstrom": 1.247, "share_of_its_oxygens_on_Si": 0.09, "share_of_its_oxygens_on_Hf": 0.36}, "Y": {"effective_coordination_number": 5.55, "oxygen_bond_angstrom": 2.259, "share_of_its_oxygens_on_Si": 0.14, "share_of_its_oxygens_on_Hf": 0.64}}, "Si_O_Si_bridges": 46, "oxygens_on_one_Si": 4, "O_O_bonds": 0}, "structure_from_the_learned_potentials": {"cell_angstrom": [10.5, 10.5, 30.0], "elements": "Si Si O O Si O Si O O O O O Si O O O Si O O O O Si O O Si O O O O O Si O O O O O O Si O O Si O O O Si O O O O O O Si O Si O O O Si O Si Si O Si Si Si Si Si O Si O Si O O O O Hf O Hf O O Hf O O Hf Hf Hf O Hf Hf O Hf O O O O O O O O Hf Hf O O O Hf Hf O Hf O O O O O Hf O O Hf Hf O O O Hf O O O O O Hf O O O Hf Hf O O O O Hf Hf Hf O O O O O C O O O O O O O O C O C O C Y Y O O Y O Y", "tags": "1110110010101001010011110011100110001110111001110010000001111010000001102221222211111211211112222121222122122211211222111121112111222122112121211111111111111111111111", "positions_angstrom": [[9.726, 5.214, 10.959], [9.999, 3.208, 12.962], [9.851, 6.737, 10.27], [8.092, 8.083, 7.906], [0.146, 2.646, 9.22], [6.735, 9.252, 12.816], [3.524, 4.917, 7.931], [3.116, 3.634, 6.987], [0.549, 9.862, 12.085], [4.098, 6.416, 5.439], [4.121, 3.292, 11.52], [0.769, 2.7, 6.01], [1.202, 9.173, 13.413], [2.774, 8.664, 6.409], [2.64, 6.227, 7.572], [7.68, 1.863, 9.889], [5.498, 5.743, 6.071], [10.472, 3.99, 10.144], [1.29, 6.825, 5.483], [4.812, 10.078, 6.003], [3.048, 8.518, 10.492], [4.115, 4.759, 10.806], [10.318, 4.808, 12.483], [3.683, 0.648, 10.945], [6.309, 0.128, 6.197], [5.06, 5.32, 7.578], [4.827, 7.717, 12.231], [3.231, 5.904, 11.581], [3.3, 4.535, 9.446], [6.863, 2.955, 7.641], [2.055, 2.389, 6.966], [5.179, 2.02, 9.421], [2.243, 8.02, 12.928], [10.346, 6.828, 7.825], [1.585, 2.335, 8.524], [8.13, 5.674, 8.919], [0.393, 1.973, 12.373], [7.704, 1.7, 11.539], [6.111, 1.606, 11.901], [6.619, 6.899, 6.015], [10.295, 0.701, 11.547], [10.428, 1.229, 10.009], [7.017, 7.397, 10.72], [3.594, 10.123, 8.438], [2.75, 7.057, 6.178], [8.13, 5.049, 11.285], [5.642, 5.19, 10.422], [5.499, 9.428, 10.33], [6.418, 1.572, 5.438], [9.166, 7.465, 5.584], [8.705, 0.432, 11.781], [3.431, 10.082, 6.832], [10.021, 4.987, 6.073], [7.791, 7.989, 6.298], [2.642, 0.963, 6.468], [6.151, 4.342, 5.464], [6.517, 0.387, 7.782], [3.303, 7.538, 11.784], [0.279, 8.536, 14.572], [3.944, 9.808, 10.003], [4.761, 1.881, 10.993], [9.66, 3.036, 7.993], [7.128, 5.826, 10.298], [9.029, 7.041, 8.745], [10.364, 6.546, 6.214], [6.956, 3.012, 6.007], [6.589, 1.735, 8.668], [8.534, 3.008, 5.611], [9.867, 3.431, 6.418], [0.055, 3.276, 14.472], [6.112, 8.504, 11.578], [7.341, 9.453, 5.745], [5.969, 7.392, 24.556], [8.361, 9.141, 22.548], [3.161, 0.391, 24.503], [5.557, 3.776, 19.216], [5.64, 2.142, 22.745], [9.778, 0.388, 23.034], [5.968, 0.392, 24.556], [3.112, 9.143, 22.546], [0.284, 3.797, 18.848], [6.619, 1.876, 19.424], [9.27, 5.202, 18.617], [2.912, 2.124, 20.323], [7.938, 5.715, 16.949], [7.112, 9.141, 24.133], [9.55, 7.369, 20.959], [8.233, 2.314, 20.443], [4.527, 7.392, 23.029], [7.334, 7.091, 19.765], [2.899, 9.069, 20.46], [1.591, 0.136, 20.4], [4.173, 2.252, 18.774], [5.64, 5.641, 22.744], [3.111, 2.143, 22.547], [0.719, 0.388, 24.559], [3.111, 5.645, 22.547], [6.658, 4.467, 17.78], [8.409, 3.893, 24.508], [8.513, 5.652, 20.436], [1.864, 5.639, 24.134], [5.968, 3.893, 24.558], [0.389, 9.14, 22.746], [1.461, 2.043, 18.73], [7.114, 5.641, 24.134], [1.864, 2.139, 24.134], [1.956, 7.358, 20.034], [7.113, 2.141, 24.134], [0.719, 3.89, 24.562], [3.159, 3.892, 24.502], [3.962, 9.279, 18.801], [4.361, 7.469, 20.948], [8.361, 2.143, 22.55], [9.924, 9.01, 16.41], [0.774, 4.041, 16.937], [3.161, 7.392, 24.505], [9.776, 7.389, 23.034], [4.528, 3.893, 23.03], [4.155, 0.495, 20.843], [9.663, 3.844, 20.874], [9.684, 7.067, 16.601], [3.052, 5.753, 20.439], [0.389, 5.64, 22.747], [4.014, 0.256, 13.884], [4.418, 5.574, 18.987], [7.1, 4.122, 20.536], [0.388, 2.14, 22.749], [5.298, 0.419, 18.708], [4.228, 3.784, 20.928], [5.114, 7.989, 15.494], [0.72, 7.389, 24.559], [1.865, 9.138, 24.133], [9.776, 3.889, 23.035], [5.599, 0.226, 16.858], [8.41, 7.392, 24.509], [8.41, 0.39, 24.506], [4.574, 4.218, 14.159], [8.335, 8.928, 20.268], [4.528, 0.393, 23.031], [0.145, 0.442, 19.065], [5.639, 9.142, 22.743], [9.233, 0.386, 20.775], [8.361, 5.644, 22.549], [1.834, 10.489, 14.265], [8.698, 4.821, 15.487], [5.981, 7.188, 15.924], [7.568, 1.07, 14.63], [9.464, 2.157, 18.806], [9.396, 9.302, 18.585], [8.477, 2.84, 12.449], [9.675, 0.649, 15.315], [8.117, 9.653, 15.629], [6.317, 6.086, 15.438], [6.67, 7.51, 17.047], [8.436, 0.372, 15.151], [2.655, 5.366, 14.765], [3.632, 4.792, 14.461], [6.578, 9.565, 19.601], [2.968, 0.686, 14.399], [5.888, 9.99, 14.765], [0.13, 5.404, 15.256], [0.739, 10.387, 17.199], [1.814, 4.185, 20.084], [0.888, 1.959, 16.056], [2.863, 1.738, 15.092], [5.42, 7.616, 18.939]]}, "structure_after_r2SCAN": {"cell_angstrom": [10.5, 10.5, 30.0], "elements": "Si Si O O Si O Si O O O O O Si O O O Si O O O O Si O O Si O O O O O Si O O O O O O Si O O Si O O O Si O O O O O O Si O Si O O O Si O Si Si O Si Si Si Si Si O Si O Si O O O O Hf O Hf O O Hf O O Hf Hf Hf O Hf Hf O Hf O O O O O O O O Hf Hf O O O Hf Hf O Hf O O O O O Hf O O Hf Hf O O O Hf O O O O O Hf O O O Hf Hf O O O O Hf Hf Hf O O O O O C O O O O O O O O C O C O C Y Y O O Y O Y", "tags": "1110110010101001010011110011100110001110111001110010000001111010000001102221222211111211211112222121222122122211211222111121112111222122112121211111111111111111111111", "positions_angstrom": [[9.724, 5.221, 10.928], [10.011, 3.173, 12.853], [9.855, 6.748, 10.26], [8.092, 8.083, 7.906], [0.145, 2.641, 9.202], [6.768, 9.321, 12.625], [3.524, 4.917, 7.931], [3.116, 3.634, 6.987], [0.601, 9.842, 11.944], [4.098, 6.416, 5.439], [4.126, 3.275, 11.527], [0.769, 2.7, 6.01], [1.175, 9.149, 13.303], [2.774, 8.664, 6.409], [2.64, 6.227, 7.572], [7.686, 1.819, 9.869], [5.498, 5.743, 6.071], [10.466, 3.979, 10.134], [1.29, 6.825, 5.483], [4.812, 10.078, 6.003], [3.049, 8.493, 10.454], [4.125, 4.741, 10.811], [10.329, 4.803, 12.445], [3.697, 0.628, 10.903], [6.309, 0.128, 6.197], [5.06, 5.32, 7.578], [4.863, 7.732, 12.139], [3.258, 5.891, 11.595], [3.307, 4.538, 9.449], [6.863, 2.955, 7.641], [2.055, 2.389, 6.966], [5.187, 2.049, 9.42], [2.278, 8.028, 12.895], [10.346, 6.828, 7.825], [1.585, 2.335, 8.524], [8.13, 5.674, 8.919], [0.424, 1.959, 12.25], [7.711, 1.654, 11.506], [6.113, 1.565, 11.884], [6.619, 6.899, 6.015], [10.311, 0.675, 11.456], [10.391, 1.195, 9.919], [7.033, 7.389, 10.634], [3.594, 10.123, 8.438], [2.75, 7.057, 6.178], [8.136, 5.065, 11.284], [5.652, 5.164, 10.424], [5.501, 9.403, 10.21], [6.418, 1.572, 5.438], [9.166, 7.465, 5.584], [8.735, 0.406, 11.755], [3.431, 10.082, 6.832], [10.021, 4.987, 6.073], [7.791, 7.989, 6.298], [2.642, 0.963, 6.468], [6.151, 4.342, 5.464], [6.517, 0.387, 7.782], [3.329, 7.529, 11.752], [0.166, 8.486, 14.361], [3.94, 9.785, 9.976], [4.757, 1.868, 10.98], [9.66, 3.036, 7.993], [7.127, 5.808, 10.279], [9.029, 7.041, 8.745], [10.364, 6.546, 6.214], [6.956, 3.012, 6.007], [6.589, 1.735, 8.668], [8.534, 3.008, 5.611], [9.867, 3.431, 6.418], [0.038, 3.216, 14.356], [6.132, 8.502, 11.45], [7.341, 9.453, 5.745], [5.475, 7.385, 24.074], [7.868, 9.134, 22.066], [2.668, 0.384, 24.021], [5.098, 3.796, 18.674], [5.146, 2.135, 22.262], [9.284, 0.381, 22.552], [5.475, 0.385, 24.074], [2.618, 9.136, 22.064], [-0.175, 3.8, 18.49], [6.154, 1.898, 18.911], [8.82, 5.194, 18.189], [2.483, 2.141, 19.874], [7.646, 5.672, 16.443], [6.619, 9.134, 23.651], [9.064, 7.358, 20.478], [7.745, 2.315, 19.964], [4.033, 7.385, 22.547], [6.792, 7.102, 19.386], [2.438, 9.046, 19.964], [1.124, 0.113, 20.034], [3.696, 2.262, 18.274], [5.146, 5.634, 22.262], [2.617, 2.136, 22.064], [0.226, 0.381, 24.077], [2.617, 5.638, 22.065], [6.179, 4.577, 17.25], [7.916, 3.886, 24.026], [7.998, 5.664, 19.967], [1.371, 5.632, 23.652], [5.475, 3.886, 24.075], [-0.104, 9.133, 22.264], [1.004, 2.023, 18.34], [6.62, 5.634, 23.652], [1.37, 2.132, 23.652], [1.481, 7.349, 19.519], [6.62, 2.134, 23.652], [0.225, 3.883, 24.08], [2.666, 3.884, 24.02], [3.499, 9.273, 18.305], [3.874, 7.463, 20.45], [7.867, 2.136, 22.067], [9.677, 8.957, 16.133], [0.557, 4.107, 16.703], [2.667, 7.385, 24.023], [9.283, 7.382, 22.552], [4.034, 3.886, 22.548], [3.705, 0.496, 20.358], [9.157, 3.846, 20.422], [9.372, 7.012, 16.231], [2.581, 5.759, 19.954], [-0.105, 5.633, 22.265], [3.823, 0.373, 13.565], [3.921, 5.575, 18.485], [6.612, 4.12, 20.014], [-0.105, 2.133, 22.267], [4.839, 0.423, 18.255], [3.793, 3.781, 20.43], [4.975, 8.125, 15.026], [0.227, 7.382, 24.077], [1.372, 9.131, 23.651], [9.283, 3.882, 22.553], [5.213, 0.267, 16.421], [7.916, 7.385, 24.026], [7.916, 0.383, 24.024], [4.502, 4.235, 14.306], [7.83, 8.915, 19.828], [4.035, 0.386, 22.549], [-0.312, 0.415, 18.718], [5.145, 9.135, 22.261], [8.731, 0.378, 20.335], [7.867, 5.637, 22.067], [1.738, 10.455, 14.226], [8.527, 4.692, 15.118], [5.887, 7.348, 15.404], [7.458, 1.207, 14.486], [9.023, 2.146, 18.378], [8.952, 9.286, 18.184], [8.494, 2.823, 12.347], [9.534, 0.636, 15.151], [7.901, 9.703, 15.351], [6.414, 6.408, 14.75], [6.375, 7.486, 16.649], [8.284, 0.429, 14.964], [2.502, 5.351, 14.68], [3.51, 4.783, 14.486], [6.104, 9.562, 19.114], [2.826, 0.738, 14.21], [5.744, 10.169, 14.394], [-0.043, 5.395, 14.982], [0.518, 10.24, 17.0], [1.345, 4.158, 19.735], [0.79, 1.915, 15.938], [2.735, 1.79, 14.9], [4.953, 7.601, 18.39]]}, "run_times": ["melt and quench of 2 cells with the learned potential PET-MAD, 64 runs (166 atoms): 2,106 to 6,745 s each on 4 vCPUs (AMD EPYC, Intel Xeon).", "r²SCAN relaxation, 125 runs (166 atoms): 161 to 999 s each on 16 vCPUs (AMD EPYC, Intel Xeon).", "HSE06 single point, 4 runs (166 atoms): 435 to 1,223 s each on 16 vCPUs (AMD EPYC, Intel Xeon)."]}